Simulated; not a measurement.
{"formula": "TiPt8", "space_group": "I4/mmm", "property": "orbital make-up of the electronic states", "method": {"name": "r²SCAN, with Löwdin's projections of the states", "program": "our DFT code", "known_error": "In our tests on 61 crystals, our DFT code and VASP agreed within 0.05 eV on a centre and 1 point on a share nine times in ten, but another choice of orbitals often changes a share by 10 to 60% of itself, and typically moves a centre by 0.1 eV, or by 0.3 for an early metal's d and 0.7 for a metal's p."}, "notes": ["Our DFT code projects the states on free atoms' orbitals, made orthogonal by Löwdin's method, and our own script averages over energy, so counts and shares are approximate.", "A shell's centre is the mean energy of the middle 80% of its filled states, over all its element's atoms, and its marks are the means around their 10% and 90% points. Its count includes its share of the bonds, so a formally empty shell has one too.", "Energies are from the Fermi level, and states are counted down to −12 eV, or −17 for Ti 3d. A shell may have gaps between its marks, so its centre is a mean and needn't be a level. Weight in a distant band can pull a mark far out, and the centre too.", "Densities of states are of both spins, and are converged to about 5%, except beside narrow peaks and in dips. Those at the Fermi level are averaged over about 0.1 eV, so beside a steep edge they take in its tail.", "The rest of the states lies in shells that aren't named, such as most elements' outer s, or in no orbital, as between the atoms. Most metals' empty p shells aren't projected on, so their neighbours' counts and shares take in part of that weight.", "These states are calculated without spin–orbit coupling, which would split Pt 5d."], "structure": {"cell": {"a": 8.346, "c": 3.915}, "sites": [["Ti", "2a", 0, 0, 0], ["Pt", "8h", 0.3382, 0.3382, 0], ["Pt", "8i", 0.3289, 0, 0]], "relaxed_in": "r²SCAN", "starting_structure": "a measured one from the Crystallography Open Database"}, "values": {"filled_shells": {"Ti 3d": {"electrons_per_atom": 2.7, "centre_eV": -3.09, "lower_mark_eV": -6.1, "upper_mark_eV": -0.9}, "Pt 5d": {"electrons_per_atom": 8.9, "centre_eV": -3.58, "lower_mark_eV": -6.2, "upper_mark_eV": -0.9}}, "states_at_the_fermi_level_per_eV_per_atom": 0.97, "mean_states_per_eV_per_atom_in_ranges_from_the_fermi_level": {"−1.5 to 0 eV": 1.04, "−0.3 to 0 eV": 0.92, "0 to 0.3 eV": 0.78, "0 to 1.5 eV": 0.66}, "shares_at_the_fermi_level_percent": {"Pt 5d": 90, "Ti 3d": 3, "the rest": 7}, "states_at_the_fermi_level_per_eV_per_atom_of_its_element": {"Ti 3d": 0.25, "Pt 5d": 0.99}}, "ground_state": {"method": "r²SCAN", "program": "our DFT code", "energy_above_hull_meV_per_atom": 0, "magnetic_order": "none"}, "notes_on_the_results": {"notes": ["Within 1.5 eV of the Fermi level the density of states, per eV and atom and averaged over about 0.1 eV, is highest (1.42) at −1.10 eV. Within 1.5 eV of the Fermi level it is lowest (0.33) at +0.95 eV."]}, "run_times": {"this_property": ["Our DFT code, r²SCAN single point with density of states (9 atoms, 10×10×10 k-mesh, 19×19×19 k-mesh for the density of states): 19 s on 16 vCPUs (AMD EPYC)."]}}